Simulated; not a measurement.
{"formula": "SnTe", "space_group": "Fm-3m", "property": "the elastic constants, and the bulk, shear and Young's moduli", "method": {"name": "small strains, starting from the crystal as relaxed in LDA", "program": "our DFT code", "run_in": "LDA", "as_run": ["Our DFT code strained the relaxed crystal, in LDA."], "in_general": "The cell is strained slightly along each independent direction, its atoms are relaxed, and the elastic constants are read from the stresses, in the ground state's own method and magnetic order. The moduli are Hill's means for a dense polycrystal at 0 K. They say how a perfect crystal gives at first, and nothing of when it yields or breaks. Our DFT code, VASP or ABINIT gives the forces and stresses, and our own scripts fit the constants to them. Outside our DFT code they also relax the atoms, and they correct VASP's stress for its cutoff."}, "notes": ["Our DFT code strained the relaxed crystal, in LDA."], "caution": "Some of these results are doubtful; see the notes after them.", "values": {"bulk_modulus_in_GPa": 51, "shear_modulus_in_GPa": 32, "Young's_modulus_in_GPa": 80}, "structure": {"cell": {"a": 6.232}, "sites": [["Sn", "4a", 0, 0, 0], ["Te", "4b", 0.5, 0.5, 0.5]], "relaxed_in": "LDA", "starting_structure": "a measured one from the Crystallography Open Database"}, "notes_on_the_results": {"notes": ["Elastic constants in GPa (atoms relaxed under strains of about 1%): C₁₁ = 146, C₁₂ = 3.5, C₄₄ = 17.8.", "A polycrystal, by Hill's mean: bulk modulus 51.0 GPa, shear modulus 32.3 GPa, Young's modulus 80.0 GPa, Poisson's ratio 0.24. The crystal is so anisotropic that the mean is only a rough guide, since Reuss's and Voigt's bounds put the shear modulus between 25.4 and 39.2 GPa."]}, "run_times": {"this_calculation": ["Our DFT code, LDA relaxation in a fixed cell for the elastic constants, 2 runs (2 atoms, 1,024 k-points, 1 step): 3 to 8 s each on 4 vCPUs (Intel Xeon)."]}}